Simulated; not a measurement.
{"formula": "La2Pd4Al3Sn", "space_group": "P-4m2", "property": "electric field gradients and quadrupole couplings", "method": {"name": "r²SCAN", "program": "our DFT code", "known_error": "In our tests on 74 crystals, 83 quadrupole couplings of various elements lay typically 10% from the measured ones, and within 25% four times in five, though small ones can be far off."}, "notes": ["The gradients are for atoms at rest. Vzz is the tensor's principal value of largest size. A coupling is the size of eQVzz/h, for the isotope's tabulated quadrupole moment Q (Stone, IAEA, INDC(NDS)-0833, 2021). A site's number counts its element's sites in the structure's order.", "Spin–orbit coupling is left out, which can move the gradients at and beside Sn. In our tests it moved some heavy elements' by next to nothing, and Bi's in Bi₂Se₃ by over half."], "caution": "Some of these results are doubtful; see the notes after them.", "values": {"sites": {"La": {"Vzz_1e21_V_per_m2": 4.97, "asymmetry": 0.35, "isotope": "139La", "quadrupole_coupling_size_MHz": 24.8, "highest_NQR_line_MHz": 5.24}, "Pd1": {"Vzz_1e21_V_per_m2": 8.38, "asymmetry": 0.0, "isotope": "105Pd", "quadrupole_coupling_size_MHz": 134, "highest_NQR_line_MHz": 40.1}, "Pd2": {"Vzz_1e21_V_per_m2": 8.61, "asymmetry": 0.0, "isotope": "105Pd", "quadrupole_coupling_size_MHz": 137, "highest_NQR_line_MHz": 41.2}, "Pd3": {"Vzz_1e21_V_per_m2": -2.69, "asymmetry": 0.87, "isotope": "105Pd", "quadrupole_coupling_size_MHz": 43.0, "highest_NQR_line_MHz": 11.6}, "Al1": {"Vzz_1e21_V_per_m2": -1.53, "asymmetry": 0.0, "Vzz_axis": "along c", "isotope": "27Al", "quadrupole_coupling_size_MHz": 5.42, "highest_NQR_line_MHz": 1.63}, "Al2": {"Vzz_1e21_V_per_m2": -0.95, "asymmetry": 0.1, "Vzz_axis": "along c (towards a neighbouring Pd)", "isotope": "27Al", "quadrupole_coupling_size_MHz": 3.36, "highest_NQR_line_MHz": 1.01}, "Sn": {"Vzz_1e21_V_per_m2": -8.31, "asymmetry": 0.0}}}, "structure": {"cell": {"a": 4.479, "c": 10.191}, "sites": [["La", "2g", 0, 0.5, 0.2438], ["Pd", "1a", 0, 0, 0], ["Pd", "1b", 0.5, 0.5, 0], ["Pd", "2g", 0, 0.5, 0.6407], ["Al", "1c", 0.5, 0.5, 0.5], ["Al", "2g", 0, 0.5, 0.8851], ["Sn", "1d", 0, 0, 0.5]], "relaxed_in": "r²SCAN", "starting_structure": "a calculated one from the Alexandria database"}, "ground_state": {"method": "r²SCAN", "program": "our DFT code", "energy_above_hull_meV_per_atom": 44, "magnetic_order": "none"}, "notes_on_the_results": {"notes": ["By Löwdin's projections, Al1's p orbital along the axis of Vzz holds 0.82 electrons, and the two across it 0.68 each on average; Al2's p orbital along the axis of Vzz holds 0.79 electrons, and the two across it 0.73 each on average. These counts move charge from anions to cations, so they compare only between sites with like neighbours, and to about 0.03 electron. In our tests an imbalance of under 0.2 electron followed the gradient poorly.", "The gradient at Pd1, Pd2 and Pd3 is what is left of large parts that cancel. In our repeats of gradients over 0.3 × 10²¹ V/m² that passed our other checks, our DFT code's and VASP's sizes differed by over a quarter at 3 of 36 sites of Pd and 12 of 55 of Pt.", "At La, Pd1, Pd2, Pd3 and Sn, a coarser mesh of k-points may change the gradient by up to a quarter, or by 0.04 × 10²¹ V/m² where it is small.", "Where the asymmetry is near 1, Vzz's sign and axis say little."]}, "run_times": {"this_property": ["Our DFT code, r²SCAN single point with electric field gradients, 2 runs (10 atoms): 17 s (968 k-points) and 28 s (1,960 k-points) on 16 vCPUs (AMD EPYC).", "Our DFT code, r²SCAN single point (10 atoms, 432 k-points): 39 s on 4 vCPUs (AMD EPYC).", "Together these used 15 vCPU-minutes."]}}